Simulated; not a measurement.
{"formula": "SrMg2InSi", "space_group": "I4mm", "property": "optical response and colour of a metal", "method": {"name": "r²SCAN", "program": "dft", "known_error": "In our tests on 21 metals, its reflectance near 633 nm missed the measured one by 4 percentage points in the median, but by 19 to 28 in copper, TiN and AuAl₂, and in an earlier test by 38 in VN."}, "notes": ["The spectrum is that of independent particles, without local fields or spin–orbit coupling. The free electrons' damping isn't calculated, but taken as 0.1 eV. The transitions between bands are smeared by 0.1 eV, and their lifetimes, which would smooth peaks and dips, are left out.", "A reflectance is a flat surface's at normal incidence, and the colour is that of its mirror reflection in daylight. They and ε are means over polarisations. The film is free-standing and has that mean ε, and the sunlight is AM1.5G. The sphere is far smaller than the wavelength, and a value for a range is a mean over photon energy. The dip is the lowest clear local minimum from 390 to 750 nm, and its place is only rough.", "The lowest plasmon is taken as the first energy at which ε₁ rises through zero with an ε₂ under 2, or under 5 if that zero is sharp. The strongest peak of energy loss can lie far higher. Over 8 eV ε₁ often grazes zero, so the plasmon can be many eV wide, and another zero could have counted. Its energy hasn't been tested against measurement."], "values": {"unscreened_plasma_energy_of_free_electrons_eV": 4.09, "least_unscreened_plasma_energy_over_polarisations_eV": 2.53, "polarisation_of_plasmon_and_onset": "across c", "lowest_plasmon_eV": 11.93, "interband_onset_eV": null, "reflectance_percent": {"450 nm": 47, "550 nm": 53, "633 nm": 54, "650 nm": 53}, "permittivity_at_633_nm": {"ε1": 2.5, "ε2": 24}, "dip_in_reflectance": {"wavelength_nm": 420, "reflectance_percent": 46}, "interband_ε2": {"0.5 eV": 7.1, "0.75 eV": 4.2, "1 eV": 6.1, "1.25 eV": 15, "1.5 eV": 18, "2 eV": 23, "3 eV": 14, "5 eV": 5.1}, "colour_CIELAB": {"L*": 78, "a*": 0, "b*": 5, "C*": 5}, "sunlight_absorbed_by_an_opaque_piece_percent": 48, "daylight_through_a_10_nm_film_percent": 24, "width_of_hyperbolic_range_eV": 0.51, "absorption_of_a_small_sphere_in_water_um2_per_um3": {"400 to 700 nm": 15, "700 to 1350 nm": 7.4}, "mean_interband_ε2_from_800_to_2500_nm": 9.5}, "structure": {"cell": {"a": 4.553, "c": 12.11}, "sites": [["Sr", "2a", 0, 0, 0], ["Mg", "4b", 0, 0.5, 0.2347], ["In", "2a", 0, 0, 0.3859], ["Si", "2a", 0, 0, 0.6054]], "relaxed_in": "r²SCAN", "starting_structure": "a calculated one from the Open Quantum Materials Database"}, "ground_state": {"method": "r²SCAN", "program": "dft", "energy_above_hull_meV_per_atom": 6, "magnetic_order": "none"}, "notes_on_the_results": {"notes": ["The free electrons' plasma energy is 4.09 eV (4.7 across c and 2.5 along c). The plasmon is given for light polarised across c, where the crystal conducts best. That polarisation's ε₁ first rises through zero at 1.16 eV, but with an ε₂ of 5.0 that is too damped to count as a plasmon. The lowest zero that is sharp, or has little loss, is the plasmon at 11.93 eV.", "Up to 8 eV, the mean ε₂ of the transitions between bands has a local peak of 25 at 1.8 eV. For light polarised across c, the ε₂ of the transitions between bands is already over 1 at 0.3 eV, the lowest energy that is looked at, so no onset is given. A clear window, in which it stays under 1 just above the plasmon, is looked for only where the plasmon lies under 5 eV.", "At 633 nm, by axis, ε is 6.9 + 18i across c and −6.4 + 34i along c. Depending on the polarisation, it reflects 48% across c and 65% along c, a contrast of 18 points by the unrounded values.", "Between 0.5 and 5 eV, a small sphere of it in water absorbs with its most prominent peak at 1.08 eV, where its cross-section for each volume is 16 μm² per μm³ and ε is −3.4 + 4.9i for the polarisation that absorbs most. By 5 eV that cross-section has risen further, to 101. The sphere's plasmon needs ε₁ near −3.5 and a small ε₂.", "From 0.53 eV to 1.04 eV the crystal is hyperbolic: ε₁ is negative for one polarisation and positive for another, and in both larger in size than ε₂. The loss matters least at 0.76 eV, where ε is −25 + 8.1i across c and 24 + 7.8i along c. Its lower end is set by the positive ε₁, and just beyond it ε is 8.6 + 8.6i along c. Its upper end is set by the negative ε₁, and just beyond it ε is −4.8 + 5.0i across c."]}, "run_times": {"this_property": ["r²SCAN single point with independent-particle optics (5 atoms, 512 k-points, 66 bands, k·p interpolation between the k-points): 44 s on 4 vCPUs (AMD EPYC)."]}}